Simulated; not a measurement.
{"material": "amorphous SiO₂/largely crystalline HfO₂ with an oxide layer of 75% Ca and 25% Ti", "family": "dipole layers between amorphous silica and largely crystalline hafnia", "design": {"dopant": "Ti", "codopant": "Ca", "share": 75}, "added_cations_1e14_per_cm2": {"Ca": 5.44, "Ti": 1.81}, "method": "Learned potentials made this structure. NEP89 quenched the two films, and PET-MAD relaxed them, and then, with every mass set to 25 u, melted the middle of the stack at 5000 K, held it at 3200 K for 4.5 ps, cooled it to 1400 K in 9 ps and then to 100 K, and relaxed it. r²SCAN at 500 eV (PAW, Γ point, dipole correction) then relaxed it for up to 12 steps, towards 0.12 eV/Å. Atoms tagged 0 stayed where the potentials put them, and those tagged 2 moved as one body. The undoped stacks' and crystalline oxides' values were calculated beforehand in the DFT code, with the same PAW files. A threshold shift is the vacuum step of a blank, which is the same stack with a layer of HfO₂, less this stack's.", "check_against_measurements": "This method missed its check: for six elements, differences between mean shifts were 0.32 V off, where 0.25 was allowed and predicting no change gives 0.44. That supports a large change's direction, and not its size. The other quantities are unchecked. No measured shift was compared for Ca. Measured with Ti alone, in other stacks: about +0.25 V for 1 nm of its oxide (Maeng et al., Applied Physics Letters 96, 082905, 2010).", "limits": "There is no silicon channel, gate metal or fixed charge, and the layer was put at the interface by hand. The potentials have no explicit long-range electrostatics. PET-MAD's energies favour large dipoles more than r²SCAN's do, so it probably exaggerates differences between layers. The slab's free faces can set its gap. The melt's height is fixed by an assumed volume for each oxide, which the added thickness mostly repeats.", "note": "This is one small glass. Its step scatters from glass to glass by 0.6 to 1.2 V, depending on the layer, so only the mean of many is a prediction. A state's shares are as the DFT code divides it among the atoms, and another division would give other shares.", "zero_of_the_shifts": "The blank only adds HfO₂ to HfO₂, which should shift nothing, yet its vacuum step lies 0.26 ± 0.05 V from that of the stack with no layer, for an unknown cause. So the zero of these shifts is unsure by about that much, and those from the blank were mostly more negative than the measured ones.", "threshold_shift_of_all_cells_V": {"mean": -0.563, "standard_error": 0.072, "cells": 128, "mean_from_the_stack_with_no_layer": -0.298}, "r2SCAN": {"vacuum_step_hafnia_less_silica_eV": -0.288, "slab_gap_eV": 3.642, "highest_filled_state_shares": {"O": 0.94, "Si": 0.05, "Hf": 0.0, "Ca": 0.01, "Ti": 0.01}, "lowest_empty_state_shares": {"O": 0.2, "Si": 0.01, "Hf": 0.03, "Ca": 0.01, "Ti": 0.76}, "threshold_shift_V": -1.534, "largest_force_left_eV_per_angstrom": 0.106, "dopants": {"Ca": {"effective_coordination_number": 5.03, "oxygen_bond_angstrom": 2.362, "share_of_its_oxygens_on_Si": 0.38, "share_of_its_oxygens_on_Hf": 0.72}, "Ti": {"effective_coordination_number": 4.88, "oxygen_bond_angstrom": 1.898, "share_of_its_oxygens_on_Si": 0.33, "share_of_its_oxygens_on_Hf": 0.56}}, "Si_O_Si_bridges": 41, "oxygens_on_one_Si": 14, "O_O_bonds": 0}, "structure_from_the_learned_potentials": {"cell_angstrom": [10.5, 10.5, 29.0], "elements": "O O Si O O O O O O Si Si Si Si O O Si O Si O O O Si Si O O Si O O Si O O O O Si O Si Si O O Si O O O O O O O O Si O O O Si O O O O Si Si Si Si O Si Si O O O O O Si O O Hf O O Hf O Hf Hf O O O Hf Hf O O Hf O Hf O Hf O O O Hf O Hf O O O O O Hf O O O O O O O O O O O O O O O O Hf O O Hf Hf O O O Hf O O Hf Hf O O O Hf O O Hf Hf O Hf Hf Hf O O O Ca O Ca O Ti Ti O O Ca O Ca O Ca O Ca", "tags": "110010010100100011101110111010101001111001101001011001010110000100111010212121212121211122222212111112212222111211112111111211222211222212212122111111111111111111", "positions_angstrom": [[0.011, 4.323, 12.526], [4.337, 8.665, 10.074], [0.344, 5.976, 6.381], [9.718, 9.804, 5.57], [6.421, 3.21, 10.591], [4.152, 6.838, 8.068], [7.251, 0.693, 5.454], [8.686, 5.996, 13.139], [0.529, 8.757, 7.688], [6.512, 2.771, 12.159], [0.458, 9.596, 9.061], [3.5, 6.407, 6.641], [3.552, 5.578, 11.44], [6.832, 5.11, 6.931], [0.654, 3.058, 8.113], [5.507, 4.121, 6.8], [7.117, 10.361, 9.924], [8.66, 0.19, 10.438], [7.358, 5.248, 9.248], [6.113, 8.684, 8.074], [0.973, 2.512, 10.731], [5.938, 4.38, 9.611], [7.272, 6.778, 13.543], [4.323, 5.068, 6.184], [8.661, 0.011, 12.016], [3.249, 9.43, 14.042], [4.081, 5.835, 12.952], [5.189, 3.599, 8.308], [0.218, 2.053, 9.396], [5.562, 2.706, 5.928], [6.678, 7.676, 12.426], [8.28, 10.356, 7.657], [9.185, 1.66, 9.911], [6.818, 10.139, 8.341], [4.544, 0.043, 5.538], [1.311, 3.362, 12.094], [4.961, 4.788, 13.818], [3.294, 9.394, 12.306], [9.586, 9.452, 9.884], [5.759, 1.071, 6.091], [3.595, 9.379, 7.688], [2.672, 6.978, 11.194], [5.273, 3.545, 12.878], [9.48, 6.137, 7.311], [1.751, 2.457, 13.318], [8.721, 3.647, 7.662], [3.735, 7.748, 5.679], [1.668, 9.125, 10.094], [0.486, 8.895, 6.054], [2.424, 4.431, 11.533], [7.453, 7.538, 14.997], [1.92, 6.02, 6.859], [4.563, 8.34, 8.492], [7.946, 3.392, 12.738], [1.916, 9.595, 5.61], [4.763, 5.279, 10.387], [0.292, 7.362, 5.485], [2.938, 8.579, 10.938], [6.791, 1.723, 18.758], [8.717, 0.44, 6.186], [3.476, 9.358, 6.06], [0.119, 4.393, 5.902], [10.071, 3.192, 6.897], [9.065, 4.403, 13.303], [9.642, 1.796, 6.184], [0.574, 0.648, 8.684], [9.184, 4.116, 14.902], [2.452, 0.229, 14.627], [5.309, 10.219, 17.37], [8.234, 5.179, 7.798], [6.341, 1.252, 12.419], [5.866, 0.78, 7.687], [6.649, 5.917, 22.019], [0.124, 1.471, 16.804], [4.9, 7.03, 21.728], [3.166, 3.891, 16.744], [6.648, 4.544, 23.491], [5.093, 3.955, 19.453], [1.401, 3.253, 23.119], [6.334, 5.746, 19.788], [3.151, 4.544, 23.49], [6.074, 8.416, 19.467], [8.4, 8.503, 23.115], [10.378, 4.769, 16.495], [1.402, 9.758, 21.532], [10.17, 1.133, 14.337], [9.212, 3.55, 19.391], [10.193, 1.703, 19.596], [3.149, 5.917, 22.017], [3.149, 9.794, 23.491], [10.15, 0.67, 22.015], [10.15, 4.546, 23.492], [3.15, 2.103, 23.546], [6.65, 7.353, 23.544], [1.452, 8.916, 19.618], [1.401, 4.508, 21.535], [9.314, 7.835, 15.895], [10.056, 5.396, 19.938], [7.168, 3.104, 19.598], [6.377, 5.514, 14.178], [1.379, 3.648, 15.583], [8.398, 4.508, 21.536], [8.4, 3.253, 23.119], [9.935, 9.19, 19.48], [10.15, 2.105, 23.543], [3.149, 7.352, 23.542], [4.9, 1.782, 21.729], [10.15, 7.356, 23.543], [6.495, 0.598, 19.892], [2.062, 5.492, 17.252], [1.355, 10.34, 18.309], [8.398, 9.758, 21.531], [7.962, 1.183, 17.804], [1.118, 7.188, 18.796], [2.656, 1.939, 16.809], [3.402, 5.879, 19.934], [8.399, 7.032, 21.728], [3.025, 3.476, 18.979], [3.45, 8.482, 18.951], [4.809, 10.038, 19.263], [5.526, 7.425, 16.942], [4.881, 4.98, 17.779], [6.255, 9.149, 16.059], [6.649, 0.667, 22.019], [8.112, 9.0, 17.232], [3.144, 0.668, 19.883], [10.149, 9.796, 23.485], [1.401, 8.503, 23.115], [4.899, 9.755, 21.534], [1.401, 1.784, 21.728], [9.714, 10.384, 17.868], [1.66, 1.813, 18.582], [4.901, 4.506, 21.533], [6.651, 2.103, 23.545], [6.65, 9.794, 23.49], [4.9, 8.501, 23.118], [2.456, 8.09, 14.428], [8.4, 1.784, 21.728], [3.149, 0.667, 22.019], [1.558, 5.291, 19.27], [1.399, 7.033, 21.727], [4.913, 6.978, 18.835], [10.149, 5.918, 22.019], [4.901, 3.252, 23.117], [9.825, 8.612, 13.919], [8.694, 3.834, 17.476], [8.956, 6.336, 17.196], [8.554, 2.071, 15.804], [4.313, 4.362, 15.203], [6.855, 5.529, 16.542], [0.579, 3.736, 18.315], [9.129, 10.26, 13.762], [1.37, 1.694, 15.098], [7.717, 10.37, 14.908], [0.118, 9.107, 16.571], [5.864, 9.7, 12.191], [4.837, 9.394, 14.477], [1.996, 7.733, 16.585], [0.305, 6.463, 15.412], [0.834, 6.978, 13.336], [5.366, 2.288, 18.226], [8.262, 7.664, 19.259]]}, "structure_after_r2SCAN": {"cell_angstrom": [10.5, 10.5, 29.0], "elements": "O O Si O O O O O O Si Si Si Si O O Si O Si O O O Si Si O O Si O O Si O O O O Si O Si Si O O Si O O O O O O O O Si O O O Si O O O O Si Si Si Si O Si Si O O O O O Si O O Hf O O Hf O Hf Hf O O O Hf Hf O O Hf O Hf O Hf O O O Hf O Hf O O O O O Hf O O O O O O O O O O O O O O O O Hf O O Hf Hf O O O Hf O O Hf Hf O O O Hf O O Hf Hf O Hf Hf Hf O O O Ca O Ca O Ti Ti O O Ca O Ca O Ca O Ca", "tags": "110010010100100011101110111010101001111001101001011001010110000100111010212121212121211122222212111112212222111211112111111211222211222212212122111111111111111111", "positions_angstrom": [[0.106, 4.265, 12.445], [4.356, 8.676, 10.057], [0.344, 5.976, 6.381], [9.718, 9.804, 5.57], [6.525, 3.175, 10.483], [4.152, 6.838, 8.068], [7.251, 0.693, 5.454], [8.76, 5.931, 12.957], [0.529, 8.757, 7.688], [6.601, 2.718, 12.044], [0.458, 9.596, 9.061], [3.5, 6.407, 6.641], [3.608, 5.562, 11.407], [6.832, 5.11, 6.931], [0.654, 3.058, 8.113], [5.507, 4.121, 6.8], [7.128, 10.363, 9.91], [8.669, 0.204, 10.408], [7.378, 5.277, 9.231], [6.113, 8.684, 8.074], [1.032, 2.456, 10.694], [5.979, 4.376, 9.59], [7.355, 6.726, 13.368], [4.323, 5.068, 6.184], [8.705, 0.031, 11.976], [3.343, 9.4, 13.964], [4.092, 5.756, 12.94], [5.189, 3.599, 8.308], [0.229, 2.05, 9.384], [5.562, 2.706, 5.928], [6.736, 7.585, 12.232], [8.28, 10.356, 7.657], [9.189, 1.672, 9.874], [6.818, 10.139, 8.341], [4.544, 0.043, 5.538], [1.414, 3.326, 12.026], [5.066, 4.72, 13.72], [3.332, 9.425, 12.244], [9.582, 9.45, 9.864], [5.759, 1.071, 6.091], [3.595, 9.379, 7.688], [2.74, 6.975, 11.173], [5.366, 3.524, 12.724], [9.48, 6.137, 7.311], [1.927, 2.432, 13.222], [8.721, 3.647, 7.662], [3.735, 7.748, 5.679], [1.674, 9.101, 10.076], [0.486, 8.895, 6.054], [2.474, 4.42, 11.413], [7.58, 7.511, 14.795], [1.92, 6.02, 6.859], [4.563, 8.34, 8.492], [8.045, 3.311, 12.621], [1.916, 9.595, 5.61], [4.834, 5.287, 10.372], [0.292, 7.362, 5.485], [2.961, 8.584, 10.914], [6.914, 1.678, 18.595], [8.717, 0.44, 6.186], [3.476, 9.358, 6.06], [0.119, 4.393, 5.902], [10.071, 3.192, 6.897], [9.144, 4.35, 13.177], [9.642, 1.796, 6.184], [0.574, 0.648, 8.684], [9.251, 4.1, 14.779], [2.554, 0.182, 14.562], [5.454, 10.18, 17.208], [8.234, 5.179, 7.798], [6.39, 1.208, 12.302], [5.866, 0.78, 7.687], [6.792, 5.853, 21.853], [0.222, 1.453, 16.637], [5.043, 6.966, 21.562], [3.303, 3.853, 16.634], [6.791, 4.48, 23.326], [5.222, 3.906, 19.312], [1.544, 3.189, 22.954], [6.479, 5.685, 19.626], [3.294, 4.48, 23.324], [6.218, 8.361, 19.301], [8.543, 8.439, 22.949], [10.487, 4.725, 16.356], [1.546, 9.694, 21.367], [10.298, 1.132, 14.191], [9.336, 3.511, 19.254], [10.332, 1.659, 19.45], [3.292, 5.853, 21.851], [3.292, 9.73, 23.325], [10.293, 0.606, 21.849], [10.293, 4.482, 23.326], [3.293, 2.039, 23.38], [6.793, 7.289, 23.378], [1.623, 8.927, 19.444], [1.544, 4.444, 21.37], [9.422, 7.785, 15.72], [10.185, 5.374, 19.769], [7.299, 3.048, 19.442], [6.474, 5.472, 14.033], [1.496, 3.624, 15.455], [8.541, 4.444, 21.371], [8.543, 3.189, 22.953], [10.096, 9.171, 19.311], [10.293, 2.041, 23.378], [3.292, 7.288, 23.376], [5.043, 1.718, 21.563], [10.293, 7.292, 23.377], [6.645, 0.544, 19.726], [2.198, 5.46, 17.105], [1.487, 10.298, 18.082], [8.541, 9.694, 21.365], [8.082, 1.148, 17.633], [1.274, 7.183, 18.649], [2.758, 1.905, 16.659], [3.554, 5.812, 19.766], [8.542, 6.968, 21.562], [3.151, 3.415, 18.825], [3.606, 8.428, 18.76], [4.962, 9.976, 19.101], [5.703, 7.361, 16.781], [5.013, 4.926, 17.635], [6.393, 9.096, 15.924], [6.792, 0.603, 21.853], [8.235, 8.944, 17.077], [3.246, 0.558, 19.718], [10.292, 9.732, 23.319], [1.544, 8.439, 22.95], [5.042, 9.691, 21.368], [1.544, 1.72, 21.562], [9.831, 10.331, 17.696], [1.776, 1.766, 18.435], [5.044, 4.442, 21.368], [6.794, 2.039, 23.379], [6.794, 9.73, 23.324], [5.043, 8.437, 22.952], [2.559, 8.049, 14.309], [8.543, 1.72, 21.562], [3.292, 0.603, 21.854], [1.688, 5.278, 19.11], [1.542, 6.969, 21.561], [5.061, 6.922, 18.669], [10.292, 5.854, 21.854], [5.044, 3.188, 22.951], [9.957, 8.541, 13.745], [8.81, 3.791, 17.335], [9.074, 6.297, 17.034], [8.653, 2.038, 15.642], [4.519, 4.203, 15.115], [6.992, 5.435, 16.398], [0.701, 3.701, 18.174], [9.3, 10.22, 13.666], [1.492, 1.68, 15.011], [7.876, 10.312, 14.785], [0.212, 9.083, 16.369], [5.935, 9.638, 12.143], [4.943, 9.354, 14.352], [2.094, 7.706, 16.462], [0.416, 6.413, 15.27], [0.945, 6.913, 13.202], [5.473, 2.228, 18.089], [8.431, 7.587, 19.103]]}, "run_times": ["melt and quench of 2 cells with the learned potential PET-MAD, 64 runs (162 atoms): 3,599 to 6,695 s each on 4 vCPUs (AMD EPYC, Intel Xeon).", "r²SCAN relaxation, 128 runs (162 atoms): 122 to 796 s each on 16 vCPUs (AMD EPYC, Intel Xeon).", "HSE06 single point, 4 runs (162 atoms): 448 to 781 s each on 16 vCPUs (AMD EPYC, Intel Xeon)."]}